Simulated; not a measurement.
{"formula": "Sr5Ga2As6", "space_group": "Pbam", "property": "Bader charges", "method": {"name": "r²SCAN+rVV10, with Bader's analysis of the density", "program": "our DFT code", "known_error": "In our tests on over 100 crystals, our DFT code's and VASP's mean charges of an element differed by 0.01 e in the median, and by about 0.3 e at most, in perchlorates, where our DFT code's match a calculation with all the electrons."}, "notes": ["Sites are numbered by element in the order of the structure's list, and are given only where an element's atoms differ by 0.05 e or more.", "A Bader charge is not an oxidation state: in a salt it's usually smaller, and in an alloy it also counts how the atoms share the space.", "Our own script averages the atoms' charges, and gives any maximum of the density on a bond between two like atoms of a non-metal or metalloid to those atoms."], "caution": "The crystal's structure or ground state is in some doubt; see the notes after the results.", "values": {"mean_charges_e": {"Sr": 1.41, "Ga": 0.5, "As": -1.34}, "charges_of_unlike_sites_e": {"As1": -1.23, "As2": -1.18, "As3": -1.62}, "mean_basin_volumes_Å3": {"Sr": 19.4, "Ga": 18.5, "As": 36.0}}, "structure": {"cell": {"a": 11.981, "b": 13.714, "c": 4.259}, "sites": [["Sr", "2a", 0, 0, 0], ["Sr", "4g", 0.0861, 0.2545, 0], ["Sr", "4g", 0.1734, 0.5158, 0], ["Ga", "4h", 0.177, 0.7106, 0.5], ["As", "4g", 0.1622, 0.8121, 0], ["As", "4h", 0.0113, 0.4094, 0.5], ["As", "4h", 0.1587, 0.1, 0.5]], "relaxed_in": "r²SCAN+rVV10", "starting_structure": "a calculated one from the Alexandria database"}, "ground_state": {"method": "r²SCAN+rVV10", "program": "our DFT code", "energy_above_hull_meV_per_atom": 4, "magnetic_order": "none"}, "notes_on_the_results": {"notes": ["The remaining notes are on the crystal's structure and ground state.", "In r²SCAN+rVV10, a gap as narrow as this crystal's is often half the real one, or less."]}, "run_times": {"this_property": ["Our DFT code, r²SCAN+rVV10 single point with Bader charges (26 atoms, 56 k-points): 25 s on 16 vCPUs (Intel Xeon)."]}}